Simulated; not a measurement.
{"material": "RhSn₂ on InP(001)", "family": "metallic compounds on III–V and II–VI semiconductors", "design": {"semiconductor": "InP", "face": "(001)", "contact": "RhSn2"}, "name": "RhSn₂ on InP(001)", "semiconductor": "InP", "semiconductor_face": "(001)", "contact": "RhSn2", "contact_structure": "relaxed from COD 1523795", "contact_space_group": "I4/mcm", "spin": "none, so any magnetic order is left out", "terminating_element": null, "segregated_element": null, "method": "Periodic cells of alternating semiconductor and contact, each with two interfaces and its own orientation of the contact, which takes the strain. The learned potential PET-MAD chose each cell's endings and arrangement. Our DFT code then relaxed all but the semiconductor's middle in r²SCAN (PAW, 480 eV). A barrier joins r²SCAN's Fermi level to the bulk's HSE06 band edges through the electrostatic potential in that middle, with spin–orbit coupling in the valence edge. It and the interface energy are means of the cell's two interfaces. The interface energy is against the bulk semiconductor and the strained contact, whose strain energy is the learned potential's, at the chemical potentials given, and against the pure element for any added atoms. A relaxation has settled once its forces are under 0.12 eV/Å and the next step promises under 0.03 eV, or once they are under 0.35 eV/Å and two steps have gained under 0.03 eV.", "check_against_measurements": {"summary": "This method failed its comparison with measurements on such contacts. Against 47 published barriers of cleanly laid contacts on III–V crystals, nearly all pure metals and two on an antimony-covered face, it was 0.30 eV off (root mean square), and 0.19 eV too low on average. The difference between two contacts on one crystal was 0.22 eV off, which is worse than the 0.17 eV of predicting none, though the difference between two semiconductors under one metal did beat that. These compounds, the ordered alloys and interface energies are unchecked. So these values are this method's, and aren't known to be a real contact's.", "properties": {}}, "notes": ["every interface is clean and at 0 K; the search lets the outer 3 to 4 Å of each crystal mix, which for a reactive metal can take up most or all of the contact, as that may be only 11 Å thick", "the search is short and can miss the lowest arrangement, and the barriers have no image lowering or band bending", "the k-mesh is shifted to leave out the zone's centre, so states at a band's very edge aren't sampled; a negative barrier means that the Fermi level lies in the band, and its size is rough", "VASP supplied the band edges' small steps from the k-mesh to the true extrema, and the spin–orbit shift"], "electron_barrier_eV": 0.32, "hole_barrier_eV": 1.02, "hse06_band_gap_eV": 1.34, "interface_energy_J_per_m2": 0.73, "values_are": "means over the cells", "cells_without_a_result": 0, "barrier_standard_error_eV": 0.1, "barrier_standard_error_is": "from the 0.14 eV by which such a contact's cells usually scatter", "chemical_potentials_against_the_elements_eV": {"In": -0.38, "P": -0.38, "Rh": -0.66, "Sn": -0.33}, "cells": [{"contact_face": "(101)", "contact_strains_percent": [-2.6, -3.0], "area_angstrom2": 104.6, "formula": "In60P54Rh23Sn48", "electron_barrier_eV": 0.29, "hole_barrier_eV": 1.05, "interface_energy_J_per_m2": 0.71, "k_mesh": [4, 2, 1], "largest_force_eV_per_angstrom": 0.085, "relaxation_settled": true, "thickest_mixed_layer_angstrom": 0.0, "contact_atoms": 71, "contact_atoms_over_3.6_angstrom_from_the_semiconductors": 50, "structure_from_the_learned_potential": {"lattice_angstrom": [[8.349, 0.0, 0.0], [0.0, 12.523, 0.0], [3.155, -2.253, 42.345]], "species": ["Sn", "Sn", "Sn", "Sn", "Rh", "Rh", "Rh", "Rh", "Sn", "Sn", "Sn", "Sn", "Sn", "Sn", "Rh", "Sn", "Sn", "Rh", "Rh", "Sn", "Sn", "Sn", "Sn", "In", "In", "In", "In", "In", "In", "P", "P", "P", "P", "P", "P", "In", "In", "In", "In", "In", "In", "P", "P", "P", "P", "P", "P", "In", "In", "In", "In", "In", "In", "P", "P", "P", "P", "P", "P", "In", "In", "In", "In", "In", "In", "P", "P", "P", "P", "P", "P", "In", "In", "In", "In", "In", "In", "P", "P", "P", "P", "P", "P", "In", "In", "In", "In", "In", "In", "P", "P", "P", "P", "P", "P", "In", "In", "In", "In", "In", "In", "P", "P", "P", "P", "P", "P", "In", "In", "In", "In", "In", "In", "P", "P", "P", "P", "P", "P", "In", "In", "In", "In", "In", "In", "P", "P", "P", "P", "P", "P", "In", "In", "In", "In", "In", "In", "Sn", "Rh", "Sn", "Rh", "Sn", "Sn", "Rh", "Rh", "Sn", "Sn", "Sn", "Sn", "Sn", "Sn", "Sn", "Sn", "Rh", "Rh", "Rh", "Rh", "Sn", "Sn", "Sn", "Sn", "Sn", "Sn", "Sn", "Sn", "Rh", "Rh", "Rh", "Rh", "Sn", "Sn", "Sn", "Sn", "Sn", "Sn", "Sn", "Sn", "Rh", "Rh", "Rh", "Rh", "Sn", "Sn", "Sn", "Sn"], "cartesian_positions_angstrom": [[0.612, 9.345, -18.266], [4.808, 6.24, -18.242], [0.659, 3.102, -18.225], [4.823, 12.459, -18.225], [6.481, 4.152, -17.884], [2.275, 7.319, -17.869], [2.315, 0.983, -17.838], [6.577, 10.395, -17.734], [8.218, 12.526, -17.477], [4.037, 9.427, -17.46], [3.997, 3.138, -17.334], [8.187, 6.296, -17.306], [6.614, 2.11, -15.923], [2.353, 11.491, -15.84], [4.236, 7.256, -15.844], [2.479, 5.202, -15.754], [6.616, 8.405, -15.812], [0.041, 4.06, -15.795], [4.261, 0.843, -15.794], [1.919, 8.494, -15.365], [5.921, 5.157, -15.28], [6.286, 11.621, -15.281], [1.85, 2.074, -15.194], [0.192, 12.531, -13.543], [4.341, 8.207, -13.382], [3.995, 4.098, -13.322], [8.16, 8.402, -13.336], [4.083, 0.025, -13.292], [0.021, 4.243, -13.215], [4.214, 10.364, -11.949], [0.077, 10.502, -11.897], [8.306, 2.061, -11.853], [8.332, 6.338, -11.784], [4.167, 6.211, -11.771], [4.142, 2.057, -11.749], [6.307, 10.462, -10.412], [2.139, 10.401, -10.383], [6.263, 2.076, -10.311], [2.02, 2.073, -10.312], [2.091, 6.291, -10.299], [6.236, 6.253, -10.286], [6.273, 8.388, -8.89], [2.094, 12.484, -8.884], [2.061, 4.174, -8.861], [6.264, 12.497, -8.87], [6.263, 4.161, -8.836], [2.099, 8.371, -8.843], [4.172, 12.519, -7.387], [4.156, 4.172, -7.38], [4.197, 8.364, -7.379], [0.008, 12.502, -7.391], [-0.004, 4.171, -7.354], [-0.006, 8.361, -7.383], [4.174, 2.082, -5.912], [4.177, 6.266, -5.915], [4.177, 10.441, -5.904], [0.002, 2.068, -5.911], [0.0, 6.271, -5.908], [0.0, 10.433, -5.901], [6.262, 10.436, -4.428], [6.262, 2.087, -4.428], [6.262, 6.262, -4.428], [2.087, 10.436, -4.428], [2.087, 2.087, -4.428], [2.087, 6.262, -4.428], [6.262, 0.0, -2.952], [6.262, 4.174, -2.952], [6.262, 8.349, -2.952], [2.087, 0.0, -2.952], [2.087, 4.174, -2.952], [2.087, 8.349, -2.952], [0.0, 8.349, -1.476], [0.0, 12.524, -1.476], [0.0, 4.174, -1.476], [4.174, 8.349, -1.476], [4.174, 12.524, -1.476], [4.174, 4.174, -1.476], [0.0, 10.436, 0.0], [0.0, 2.087, 0.0], [0.0, 6.262, 0.0], [4.174, 10.436, 0.0], [4.174, 2.087, 0.0], [4.174, 6.262, 0.0], [2.087, 6.262, 1.476], [2.087, 10.436, 1.476], [2.087, 2.087, 1.476], [6.262, 6.262, 1.476], [6.262, 10.436, 1.476], [6.262, 2.087, 1.476], [2.087, 8.349, 2.952], [2.087, 0.0, 2.952], [2.087, 4.174, 2.952], [6.262, 8.349, 2.952], [6.262, 0.0, 2.952], [6.262, 4.174, 2.952], [4.174, 4.174, 4.428], [4.174, 8.349, 4.428], [4.174, 12.524, 4.428], [0.0, 4.174, 4.428], [0.0, 8.349, 4.428], [0.0, 0.0, 4.428], [4.172, 6.257, 5.9], [4.169, 10.446, 5.912], [4.182, 2.078, 5.916], [-0.001, 6.263, 5.896], [0.01, 10.443, 5.918], [-0.005, 2.078, 5.909], [6.267, 2.074, 7.399], [6.262, 6.236, 7.359], [6.259, 10.458, 7.374], [2.083, 2.058, 7.373], [2.082, 6.276, 7.364], [2.093, 10.475, 7.405], [2.048, 4.164, 8.808], [6.239, 8.339, 8.81], [2.104, 8.364, 8.848], [6.271, 4.169, 8.864], [6.284, 12.512, 8.913], [2.094, 0.02, 8.945], [8.323, 8.348, 10.244], [4.126, 4.18, 10.249], [4.195, 8.328, 10.324], [8.366, 4.147, 10.345], [4.209, 0.052, 10.405], [-0.002, 0.008, 10.437], [0.052, 6.296, 11.755], [4.078, 6.22, 11.788], [0.021, 10.35, 11.836], [4.223, 10.419, 11.854], [4.276, 2.201, 11.844], [8.284, 2.117, 11.95], [6.268, 5.897, 13.059], [2.156, 9.689, 13.182], [2.147, 2.035, 13.236], [6.284, 10.438, 13.391], [2.029, 6.341, 13.46], [6.264, 2.716, 13.601], [0.754, 4.12, 15.214], [2.246, 8.231, 15.426], [4.764, 0.843, 15.349], [6.473, 4.892, 15.488], [4.825, 7.29, 15.314], [0.449, 10.219, 15.606], [6.401, 11.282, 15.846], [2.288, 1.897, 15.818], [8.127, 7.066, 15.972], [8.216, 0.775, 15.982], [4.021, 3.938, 16.023], [3.966, 10.23, 16.122], [6.685, 2.86, 17.418], [2.45, 12.294, 17.527], [2.44, 6.049, 17.342], [6.601, 9.108, 17.532], [8.314, 5.028, 17.814], [4.088, 8.099, 17.884], [4.182, 1.889, 17.953], [8.315, 11.247, 18.053], [1.639, 2.924, 18.273], [5.836, 12.318, 18.321], [5.814, 5.996, 18.186], [1.669, 9.164, 18.356], [0.132, 0.892, 19.752], [4.296, 3.997, 19.69], [0.113, 7.094, 19.682], [4.308, 10.265, 19.736], [1.777, 4.997, 20.109], [5.986, 8.153, 20.096], [1.814, 11.303, 20.171], [5.976, 1.895, 20.155], [7.643, 3.99, 20.46], [3.482, 7.102, 20.457], [7.653, 10.251, 20.539], [3.482, 0.875, 20.502], [1.973, 2.908, 21.954], [6.142, 6.039, 21.916], [1.979, 9.149, 21.933], [6.152, 12.296, 21.983], [3.656, 5.004, 22.253], [7.844, 8.131, 22.314], [3.653, 11.271, 22.31], [7.814, 1.874, 22.32], [1.15, 6.016, 22.679], [5.322, 9.144, 22.686], [1.15, 12.281, 22.732], [5.319, 2.912, 22.716]]}, "structure_relaxed_in_r2scan": {"lattice_angstrom": [[8.349, 0.0, 0.0], [0.0, 12.523, 0.0], [3.1, -2.236, 42.385]], "species": ["Sn", "Sn", "Sn", "Sn", "Rh", "Rh", "Rh", "Rh", "Sn", "Sn", "Sn", "Sn", "Sn", "Sn", "Rh", "Sn", "Sn", "Rh", "Rh", "Sn", "Sn", "Sn", "Sn", "In", "In", "In", "In", "In", "In", "P", "P", "P", "P", "P", "P", "In", "In", "In", "In", "In", "In", "P", "P", "P", "P", "P", "P", "In", "In", "In", "In", "In", "In", "P", "P", "P", "P", "P", "P", "In", "In", "In", "In", "In", "In", "P", "P", "P", "P", "P", "P", "In", "In", "In", "In", "In", "In", "P", "P", "P", "P", "P", "P", "In", "In", "In", "In", "In", "In", "P", "P", "P", "P", "P", "P", "In", "In", "In", "In", "In", "In", "P", "P", "P", "P", "P", "P", "In", "In", "In", "In", "In", "In", "P", "P", "P", "P", "P", "P", "In", "In", "In", "In", "In", "In", "P", "P", "P", "P", "P", "P", "In", "In", "In", "In", "In", "In", "Sn", "Rh", "Sn", "Rh", "Sn", "Sn", "Rh", "Rh", "Sn", "Sn", "Sn", "Sn", "Sn", "Sn", "Sn", "Sn", "Rh", "Rh", "Rh", "Rh", "Sn", "Sn", "Sn", "Sn", "Sn", "Sn", "Sn", "Sn", "Rh", "Rh", "Rh", "Rh", "Sn", "Sn", "Sn", "Sn", "Sn", "Sn", "Sn", "Sn", "Rh", "Rh", "Rh", "Rh", "Sn", "Sn", "Sn", "Sn"], "cartesian_positions_angstrom": [[0.606, 9.328, -18.285], [4.819, 6.244, -18.245], [0.666, 3.106, -18.236], [4.818, 12.466, -18.221], [6.484, 4.136, -17.896], [2.271, 7.305, -17.875], [2.294, 0.935, -17.844], [6.562, 10.377, -17.718], [8.19, 12.518, -17.559], [4.037, 9.405, -17.464], [3.959, 3.15, -17.38], [8.184, 6.268, -17.304], [6.605, 2.128, -15.977], [2.373, 11.489, -15.842], [4.236, 7.229, -15.835], [2.454, 5.207, -15.744], [6.628, 8.379, -15.816], [0.03, 4.053, -15.784], [4.251, 0.905, -15.782], [1.947, 8.501, -15.36], [5.986, 5.195, -15.244], [6.269, 11.662, -15.306], [1.822, 2.076, -15.251], [0.22, 12.508, -13.565], [4.324, 8.199, -13.364], [4.062, 4.101, -13.355], [8.159, 8.414, -13.352], [4.068, 0.031, -13.288], [-0.021, 4.236, -13.202], [4.213, 10.372, -11.927], [0.065, 10.503, -11.896], [8.31, 2.037, -11.854], [8.342, 6.35, -11.789], [4.181, 6.193, -11.76], [4.152, 2.076, -11.749], [6.304, 10.465, -10.41], [2.133, 10.404, -10.385], [6.27, 2.078, -10.312], [2.026, 2.075, -10.323], [2.097, 6.296, -10.31], [6.252, 6.258, -10.29], [6.275, 8.39, -8.88], [2.096, 12.49, -8.878], [2.061, 4.178, -8.862], [6.266, 12.502, -8.86], [6.27, 4.165, -8.832], [2.101, 8.372, -8.838], [4.174, 12.519, -7.39], [4.158, 4.174, -7.392], [4.199, 8.366, -7.383], [0.012, 12.502, -7.393], [0.0, 4.17, -7.36], [-0.001, 8.36, -7.386], [4.173, 2.086, -5.909], [4.176, 6.267, -5.911], [4.176, 10.443, -5.897], [0.002, 2.069, -5.906], [-0.001, 6.271, -5.904], [0.001, 10.434, -5.895], [6.262, 10.436, -4.428], [6.262, 2.087, -4.428], [6.262, 6.262, -4.428], [2.087, 10.436, -4.428], [2.087, 2.087, -4.428], [2.087, 6.262, -4.428], [6.262, 0.0, -2.952], [6.262, 4.174, -2.952], [6.262, 8.349, -2.952], [2.087, 0.0, -2.952], [2.087, 4.174, -2.952], [2.087, 8.349, -2.952], [0.0, 8.349, -1.476], [0.0, 12.524, -1.476], [0.0, 4.174, -1.476], [4.174, 8.349, -1.476], [4.174, 12.524, -1.476], [4.174, 4.174, -1.476], [0.0, 10.436, 0.0], [0.0, 2.087, 0.0], [0.0, 6.262, 0.0], [4.174, 10.436, 0.0], [4.174, 2.087, 0.0], [4.174, 6.262, 0.0], [2.087, 6.262, 1.476], [2.087, 10.436, 1.476], [2.087, 2.087, 1.476], [6.262, 6.262, 1.476], [6.262, 10.436, 1.476], [6.262, 2.087, 1.476], [2.087, 8.349, 2.952], [2.087, 0.0, 2.952], [2.087, 4.174, 2.952], [6.262, 8.349, 2.952], [6.262, 0.0, 2.952], [6.262, 4.174, 2.952], [4.174, 4.174, 4.428], [4.174, 8.349, 4.428], [4.174, 12.524, 4.428], [0.0, 4.174, 4.428], [0.0, 8.349, 4.428], [0.0, 0.0, 4.428], [4.176, 6.259, 5.897], [4.174, 10.448, 5.908], [4.189, 2.08, 5.915], [0.003, 6.265, 5.889], [0.015, 10.443, 5.913], [-0.0, 2.08, 5.903], [6.277, 2.081, 7.407], [6.271, 6.238, 7.361], [6.266, 10.456, 7.375], [2.088, 2.061, 7.376], [2.084, 6.276, 7.364], [2.1, 10.47, 7.41], [2.047, 4.168, 8.799], [6.251, 8.341, 8.803], [2.117, 8.36, 8.837], [6.282, 4.179, 8.862], [6.307, 12.513, 8.901], [2.102, 0.022, 8.937], [8.337, 8.368, 10.246], [4.127, 4.186, 10.242], [4.208, 8.304, 10.323], [8.376, 4.152, 10.362], [4.227, 0.056, 10.386], [0.013, 0.011, 10.45], [0.075, 6.321, 11.742], [4.073, 6.206, 11.802], [0.065, 10.354, 11.858], [4.265, 10.414, 11.811], [4.304, 2.201, 11.809], [8.285, 2.12, 11.958], [6.292, 5.869, 13.025], [2.229, 9.609, 13.12], [2.186, 1.979, 13.208], [6.302, 10.359, 13.392], [2.018, 6.29, 13.502], [6.249, 2.725, 13.625], [0.768, 4.118, 15.196], [2.292, 8.275, 15.392], [4.75, 0.831, 15.31], [6.508, 4.894, 15.47], [4.833, 7.308, 15.273], [0.408, 10.129, 15.646], [6.429, 11.275, 15.829], [2.288, 1.904, 15.791], [8.154, 7.066, 16.006], [8.227, 0.756, 16.03], [4.042, 3.934, 16.048], [3.978, 10.254, 16.143], [6.699, 2.859, 17.443], [2.454, 12.317, 17.542], [2.455, 6.042, 17.393], [6.597, 9.112, 17.586], [8.314, 5.046, 17.812], [4.083, 8.118, 17.868], [4.183, 1.912, 17.938], [8.287, 11.233, 18.078], [1.626, 2.922, 18.28], [5.808, 12.321, 18.317], [5.807, 6.022, 18.198], [1.664, 9.175, 18.423], [0.118, 0.896, 19.738], [4.298, 4.006, 19.674], [0.115, 7.092, 19.682], [4.306, 10.276, 19.729], [1.76, 4.975, 20.154], [5.971, 8.145, 20.162], [1.794, 11.303, 20.204], [5.957, 1.874, 20.178], [7.616, 3.99, 20.473], [3.454, 7.106, 20.467], [7.628, 10.267, 20.584], [3.445, 0.899, 20.517], [1.945, 2.901, 21.967], [6.136, 6.025, 21.942], [1.955, 9.145, 21.922], [6.118, 12.292, 21.987], [3.634, 5.022, 22.254], [7.823, 8.15, 22.356], [3.632, 11.285, 22.317], [7.753, 1.878, 22.375], [1.11, 6.016, 22.709], [5.277, 9.126, 22.726], [1.104, 12.277, 22.765], [5.266, 2.924, 22.751]]}}, {"contact_face": "(001)", "contact_strains_percent": [2.6, 2.6], "area_angstrom2": 87.1, "formula": "In40P41Rh17Sn38", "electron_barrier_eV": 0.35, "hole_barrier_eV": 0.99, "interface_energy_J_per_m2": 0.76, "rough_electron_barriers_at_the_semiconductors_upper_and_lower_faces_from_the_field_in_its_middle_eV": [0.29, 0.4], "k_mesh": [4, 4, 1], "largest_force_eV_per_angstrom": 0.112, "relaxation_settled": true, "thickest_mixed_layer_angstrom": 0.0, "contact_atoms": 55, "contact_atoms_over_3.6_angstrom_from_the_semiconductors": 37, "structure_from_the_learned_potential": {"lattice_angstrom": [[4.174, 8.349, 0.0], [-8.349, 4.174, 0.0], [1.514, -0.217, 37.844]], "species": ["Sn", "Sn", "Sn", "Sn", "Sn", "Sn", "Sn", "Sn", "Rh", "Rh", "Rh", "Rh", "Sn", "Sn", "Sn", "Sn", "Sn", "Sn", "Sn", "Sn", "P", "P", "In", "In", "In", "In", "In", "P", "P", "P", "P", "P", "In", "In", "In", "In", "In", "P", "P", "P", "P", "P", "In", "In", "In", "In", "In", "P", "P", "P", "P", "P", "In", "In", "In", "In", "In", "P", "P", "P", "P", "P", "In", "In", "In", "In", "In", "P", "P", "P", "P", "P", "In", "In", "In", "In", "In", "P", "P", "P", "P", "P", "In", "In", "In", "In", "In", "P", "P", "P", "P", "P", "In", "In", "In", "In", "In", "P", "P", "P", "Sn", "P", "Sn", "Rh", "Sn", "Sn", "Sn", "Sn", "Rh", "Rh", "Rh", "Rh", "Sn", "Sn", "Sn", "Sn", "Sn", "Sn", "Sn", "Sn", "Rh", "Rh", "Rh", "Rh", "Sn", "Sn", "Sn", "Sn", "Sn", "Sn", "Sn", "Sn", "Rh", "Rh", "Rh", "Rh"], "cartesian_positions_angstrom": [[-1.946, 8.525, -16.453], [-2.44, 3.672, -16.315], [-4.595, 9.941, -16.224], [0.231, 2.307, -16.178], [0.344, 5.852, -16.194], [-4.657, 6.409, -16.147], [-5.956, 3.703, -16.066], [1.635, 8.555, -16.05], [-2.136, 6.204, -14.973], [-6.268, 8.344, -14.627], [-4.112, 2.091, -14.612], [4.167, 8.338, -14.6], [-0.956, 8.216, -13.508], [-3.247, 4.256, -13.374], [-0.293, 4.783, -13.374], [-3.917, 7.67, -13.395], [-7.305, 6.236, -13.123], [-5.23, 10.415, -13.132], [-1.943, 1.339, -13.069], [-2.233, 11.075, -13.09], [-0.098, 6.621, -11.627], [-4.088, 5.916, -11.566], [-2.726, 1.985, -10.342], [-1.43, 10.532, -10.35], [2.173, 6.334, -10.406], [-6.373, 6.178, -10.385], [-2.072, 6.266, -10.08], [2.081, 4.173, -8.99], [-2.105, 8.474, -8.856], [2.111, 8.338, -8.839], [-2.058, 4.053, -8.856], [-6.286, 4.166, -8.838], [-0.01, 8.323, -7.364], [-4.161, 4.203, -7.368], [-4.209, 8.383, -7.418], [-0.002, -0.007, -7.355], [0.033, 4.138, -7.407], [-4.173, 2.088, -5.912], [-4.173, 6.299, -5.919], [-4.186, 10.43, -5.897], [0.013, 2.082, -5.898], [0.0, 6.224, -5.915], [2.087, 6.262, -4.428], [-2.087, 2.087, -4.428], [-2.087, 6.262, -4.428], [-2.087, 10.436, -4.428], [-6.262, 6.262, -4.428], [2.087, 8.349, -2.952], [-2.087, 4.174, -2.952], [-2.087, 8.349, -2.952], [-6.262, 4.174, -2.952], [2.087, 4.174, -2.952], [-4.174, 8.349, -1.476], [0.0, 0.0, -1.476], [0.0, 4.174, -1.476], [0.0, 8.349, -1.476], [-4.174, 4.174, -1.476], [-4.174, 10.436, 0.0], [0.0, 2.087, 0.0], [0.0, 6.262, 0.0], [-4.174, 2.087, 0.0], [-4.174, 6.262, 0.0], [-2.087, 6.262, 1.476], [-2.087, 10.436, 1.476], [-6.262, 6.262, 1.476], [2.087, 6.262, 1.476], [-2.087, 2.087, 1.476], [-2.087, 8.349, 2.952], [-6.262, 4.174, 2.952], [2.087, 4.174, 2.952], [2.087, 8.349, 2.952], [-2.087, 4.174, 2.952], [0.0, 4.174, 4.428], [0.0, 8.349, 4.428], [-4.174, 4.174, 4.428], [-4.174, 8.349, 4.428], [0.0, 0.0, 4.428], [-0.033, 6.274, 5.918], [-4.147, 2.081, 5.929], [-4.166, 6.264, 5.909], [-4.181, 10.443, 5.9], [0.0, 2.069, 5.894], [-6.263, 6.224, 7.356], [2.072, 6.329, 7.356], [-2.044, 2.07, 7.41], [-2.114, 6.252, 7.43], [-2.094, 10.431, 7.358], [1.999, 4.195, 8.721], [-6.144, 4.139, 8.859], [-2.061, 4.146, 8.902], [-2.119, 8.381, 8.897], [2.097, 8.354, 8.962], [-4.331, 8.278, 10.229], [-8.191, 4.294, 10.329], [0.04, 4.419, 10.364], [-0.06, 8.556, 10.433], [-4.081, 3.726, 10.466], [-4.138, 6.05, 11.514], [0.055, 2.303, 11.845], [0.484, 5.952, 12.493], [-5.315, 9.364, 12.669], [-3.934, 11.504, 12.715], [2.401, 8.807, 12.964], [-0.118, 8.12, 12.983], [-0.73, 10.714, 13.057], [-1.904, 3.733, 13.167], [-6.072, 6.012, 13.208], [-2.633, 7.275, 13.245], [-6.768, 3.726, 14.519], [-0.685, 5.689, 14.484], [-4.823, 7.905, 14.782], [-2.813, 1.791, 14.872], [-0.407, 8.284, 15.747], [1.78, 5.566, 15.822], [-3.095, 9.717, 15.843], [3.192, 8.325, 15.998], [-0.928, 3.439, 16.033], [-4.489, 3.528, 16.059], [-3.126, 6.156, 16.045], [-6.608, 6.314, 16.15], [-4.795, 8.078, 17.562], [-2.653, 1.838, 17.596], [-6.886, 3.901, 17.414], [-0.644, 6.031, 17.302], [-5.154, 5.546, 18.894], [1.128, 7.66, 18.681], [-4.474, 10.481, 18.779], [-2.419, 4.206, 18.819], [-2.369, 7.689, 18.78], [-0.286, 1.402, 18.916], [1.116, 4.186, 18.802], [-0.998, 10.442, 18.837], [-6.945, 3.762, 20.314], [-0.652, 5.825, 20.075], [-4.849, 7.897, 20.351], [-2.79, 1.67, 20.372]]}, "structure_relaxed_in_r2scan": {"lattice_angstrom": [[4.174, 8.349, 0.0], [-8.349, 4.174, 0.0], [1.47, -0.278, 37.82]], "species": ["Sn", "Sn", "Sn", "Sn", "Sn", "Sn", "Sn", "Sn", "Rh", "Rh", "Rh", "Rh", "Sn", "Sn", "Sn", "Sn", "Sn", "Sn", "Sn", "Sn", "P", "P", "In", "In", "In", "In", "In", "P", "P", "P", "P", "P", "In", "In", "In", "In", "In", "P", "P", "P", "P", "P", "In", "In", "In", "In", "In", "P", "P", "P", "P", "P", "In", "In", "In", "In", "In", "P", "P", "P", "P", "P", "In", "In", "In", "In", "In", "P", "P", "P", "P", "P", "In", "In", "In", "In", "In", "P", "P", "P", "P", "P", "In", "In", "In", "In", "In", "P", "P", "P", "P", "P", "In", "In", "In", "In", "In", "P", "P", "P", "Sn", "P", "Sn", "Rh", "Sn", "Sn", "Sn", "Sn", "Rh", "Rh", "Rh", "Rh", "Sn", "Sn", "Sn", "Sn", "Sn", "Sn", "Sn", "Sn", "Rh", "Rh", "Rh", "Rh", "Sn", "Sn", "Sn", "Sn", "Sn", "Sn", "Sn", "Sn", "Rh", "Rh", "Rh", "Rh"], "cartesian_positions_angstrom": [[-1.902, 8.574, -16.373], [-2.421, 3.695, -16.277], [-4.557, 9.968, -16.204], [0.247, 2.338, -16.172], [0.36, 5.9, -16.154], [-4.629, 6.413, -16.127], [-5.927, 3.752, -16.051], [1.654, 8.547, -16.044], [-2.124, 6.205, -14.936], [-6.272, 8.342, -14.678], [-4.144, 2.072, -14.63], [4.189, 8.301, -14.663], [-0.915, 8.188, -13.462], [-3.262, 4.253, -13.353], [-0.302, 4.732, -13.386], [-3.907, 7.723, -13.405], [-7.28, 6.217, -13.165], [-5.267, 10.434, -13.162], [-1.933, 1.332, -13.103], [-2.244, 11.067, -13.11], [-0.095, 6.55, -11.616], [-4.106, 5.96, -11.587], [-2.734, 1.994, -10.363], [-1.445, 10.516, -10.354], [2.176, 6.332, -10.395], [-6.376, 6.178, -10.384], [-2.089, 6.26, -10.076], [2.077, 4.171, -8.978], [-2.111, 8.468, -8.853], [2.106, 8.351, -8.842], [-2.068, 4.047, -8.858], [-6.291, 4.158, -8.839], [-0.008, 8.317, -7.372], [-4.169, 4.202, -7.376], [-4.212, 8.376, -7.415], [-0.006, -0.005, -7.358], [0.026, 4.141, -7.409], [-4.175, 2.086, -5.911], [-4.173, 6.294, -5.913], [-4.189, 10.431, -5.896], [0.012, 2.084, -5.896], [-0.004, 6.225, -5.91], [2.087, 6.262, -4.428], [-2.087, 2.087, -4.428], [-2.087, 6.262, -4.428], [-2.087, 10.436, -4.428], [-6.262, 6.262, -4.428], [2.087, 8.349, -2.952], [-2.087, 4.174, -2.952], [-2.087, 8.349, -2.952], [-6.262, 4.174, -2.952], [2.087, 4.174, -2.952], [-4.174, 8.349, -1.476], [0.0, 0.0, -1.476], [0.0, 4.174, -1.476], [0.0, 8.349, -1.476], [-4.174, 4.174, -1.476], [-4.174, 10.436, 0.0], [0.0, 2.087, 0.0], [0.0, 6.262, 0.0], [-4.174, 2.087, 0.0], [-4.174, 6.262, 0.0], [-2.087, 6.262, 1.476], [-2.087, 10.436, 1.476], [-6.262, 6.262, 1.476], [2.087, 6.262, 1.476], [-2.087, 2.087, 1.476], [-2.087, 8.349, 2.952], [-6.262, 4.174, 2.952], [2.087, 4.174, 2.952], [2.087, 8.349, 2.952], [-2.087, 4.174, 2.952], [0.0, 4.174, 4.428], [0.0, 8.349, 4.428], [-4.174, 4.174, 4.428], [-4.174, 8.349, 4.428], [0.0, 0.0, 4.428], [-0.036, 6.272, 5.92], [-4.145, 2.084, 5.925], [-4.17, 6.266, 5.906], [-4.175, 10.445, 5.894], [-0.0, 2.07, 5.893], [-6.266, 6.223, 7.361], [2.079, 6.328, 7.352], [-2.041, 2.07, 7.42], [-2.122, 6.248, 7.434], [-2.089, 10.434, 7.363], [2.006, 4.2, 8.726], [-6.14, 4.144, 8.867], [-2.072, 4.146, 8.913], [-2.118, 8.378, 8.894], [2.102, 8.346, 8.972], [-4.318, 8.299, 10.23], [-8.192, 4.317, 10.327], [0.039, 4.439, 10.357], [-0.062, 8.449, 10.449], [-4.087, 3.771, 10.51], [-4.109, 6.087, 11.526], [0.084, 2.332, 11.814], [0.49, 5.949, 12.52], [-5.291, 9.386, 12.666], [-3.896, 11.506, 12.705], [2.426, 8.826, 12.968], [-0.103, 8.121, 13.003], [-0.765, 10.711, 13.041], [-1.898, 3.754, 13.134], [-6.063, 6.053, 13.194], [-2.619, 7.322, 13.284], [-6.806, 3.794, 14.567], [-0.694, 5.704, 14.519], [-4.832, 7.921, 14.788], [-2.829, 1.804, 14.853], [-0.43, 8.322, 15.783], [1.783, 5.573, 15.818], [-3.092, 9.729, 15.891], [3.193, 8.326, 15.976], [-0.92, 3.432, 16.018], [-4.48, 3.54, 16.023], [-3.136, 6.144, 16.041], [-6.642, 6.3, 16.105], [-4.797, 8.012, 17.535], [-2.652, 1.84, 17.576], [-6.855, 3.88, 17.44], [-0.653, 6.012, 17.328], [-5.151, 5.54, 18.867], [1.129, 7.646, 18.697], [-4.503, 10.447, 18.76], [-2.431, 4.213, 18.822], [-2.38, 7.668, 18.778], [-0.296, 1.39, 18.872], [1.104, 4.179, 18.796], [-0.988, 10.426, 18.799], [-6.987, 3.739, 20.282], [-0.657, 5.815, 20.107], [-4.867, 7.866, 20.328], [-2.814, 1.637, 20.341]]}}], "notes_on_the_results": {"notes": ["the chemical potentials given are in the middle of the range that the two crystals allow; the search could add or remove atoms at those, as if from a reservoir, and the interface energy includes what that gained; had the two crystals been their only source, with pure elements left over, the same cells would give about 0.9 J/m², or less if those elements reacted in turn"]}, "run_times": ["structure search with the learned potential PET-MAD, 3 runs (136 to 185 atoms): 706 to 1,073 s each on 16 vCPUs (AMD EPYC).", "r²SCAN relaxation in our DFT code (185 atoms): 113 s on 60 vCPUs (AMD EPYC).", "r²SCAN single point in our DFT code (185 atoms): 351 s on 60 vCPUs (AMD EPYC).", "r²SCAN relaxation in our DFT code (136 atoms): 323 s on 16 vCPUs (Intel Xeon).", "r²SCAN single point in our DFT code (136 atoms): 512 s on 16 vCPUs (Intel Xeon)."]}